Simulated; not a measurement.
{"fragment": "CCHO", "formula": "C2HO", "face": "Mo(111)", "about": "Part of a network of reactions for the thermal atomic layer deposition of Mo on itself. The slab was cut from the crystal at rev-vdW-DF2's lattice (a = 3.149 Å), and is 9.7 Å thick, with its lowest 50% of atoms held. In rev-vdW-DF2 its surface energy is 8% above that of the lowest face that was tried, (110). In rev-vdW-DF2's tests of this slab with Cl, CO and an adatom, a finer k-mesh than the energies' moved an energy of adsorption by up to 0.03 eV (1.5%), a wider cell (where the site was the same) by 0.010 eV (0.6%), and more held layers by 0.06 eV (3.7%), where the percentages are of those energies' mean size.", "method": "Plane-wave PAW DFT. rev-vdW-DF2 made the structures and vibrations, from starts that learned potentials proposed, and r²SCAN+rVV10, optB88-vdW and RPBE are single points on those structures. optB88-vdW is close kin to rev-vdW-DF2, so their agreement shows little, and RPBE has no dispersion, so it binds large fragments too weakly. A star marks what is adsorbed. Each fragment is alone in its cell on a clean face, where a film that grows is crowded and rough. Energies are electronic, with no zero-point energy unless they say so. The slab is Mo84, with its lowest 42 atoms held, in a cell of 1.20 nm² by 25 Å, with a dipole correction. Its k-mesh is 2×2 shifted for structures and 3×3 shifted for energies, which are extrapolated from a Gaussian smearing of 0.2 eV. Each energy had a search for lower electronic states. rev-vdW-DF2's also tested for a magnet, and the other methods have spin only where it found one. Free molecules and solids were relaxed in rev-vdW-DF2 too, in cells and meshes of their own, and each method has one cutoff for them and the slab. Atoms count as bonded within 1.22 times the sum of their covalent radii plus 0.1 Å, and hollows of different stacking aren't told apart. Wavenumbers are with the slab held still, so by the reduced mass the stretch of a bond to one of its atoms is too low, by up to about half where that atom is much the lighter.", "search": "The learned potential PET-MAD relaxed 112 starts, which were made by docking it at random sites. It then tried 64 changes to the lowest. Another learned potential relaxed 144 more starts. DFT relaxed 5 of the proposed structures.", "known_errors": ["Against 9 binding energies of H, O and small molecules on Ru, Rh and Ir, derived from measurements, the mean absolute error was 0.33 eV (29% of the mean size) in rev-vdW-DF2, 0.49 (43%) in r²SCAN+rVV10, 0.33 (29%) in optB88-vdW and 0.29 (25%) in RPBE. In rev-vdW-DF2, all of them were too strong. RPBE's error is mostly that of NH₃ and two alkanes, which it binds too weakly or not at all. In rev-vdW-DF2, 7 differences between them of over 0.2 eV (0.61 on average) were 25% off, and 100% had the right sign. So rev-vdW-DF2 missed our pass mark (0.2 eV and 25%, with differences under 50% off and 85% right in sign). Trends between faces are barely tested. No measured case had a halogen, a precursor or a large ligand, or was on Mo or a compound.", "A random 75 early fragments were searched again, about three times as hard and from another seed. In rev-vdW-DF2 that found a state over 0.1 eV lower (3% of a mean formation energy) in 6 of them, by at most 0.8 eV. The larger ones among them had had about 50 to 65 starts on PET-MAD, where later ones have 112."], "formation_energy_eV": {"reaction": "2 CH4(g) + H2O(g) → CCHO* + 4.5 H2(g)", "rev-vdW-DF2": 1.0, "r²SCAN+rVV10": 1.21, "optB88-vdW": 1.01, "RPBE": 2.09, "range": "1.09 eV, 82% of their mean size (0.21 eV without RPBE)", "signs": "agree"}, "in_rev-vdW-DF2": {"bonded": "C to 4 Mo; C to 1 Mo; O to 2 Mo", "bonds_to_the_slab_Å": {"C1–Mo(s)": [2.17, 2.17, 2.21, 2.28], "C2–Mo(s)": [2.28], "O4–Mo(s)": [2.12, 2.2]}, "own_bonds_Å": {"C1–C2": 1.43, "C2–H3": 1.1, "C2–O4": 1.41}, "bader_charge_e": -1.66, "bader_charges_e": {"C1": -0.89, "C2": 0.29, "H3": 0.05, "O4": -1.1}, "work_function_eV": {"clean": 4.27, "with_it": 4.23}, "d_band_centre_of_the_bonded_atoms_when_clean_eV": -0.16, "largest_move_of_a_slab_atom_Å": 0.13, "wavenumbers_cm-1": "213 270 308 342 407 461 598 705 902 1142 1244 2987", "poses_and_their_eV_above_it_on_the_structures_mesh": [["C to 4 Mo; C to 1 Mo; O to 2 Mo", 0.0], ["C to 4 Mo; O to 1 Mo", 0.09], ["C to 4 Mo (×2); O to 2 Mo", 0.3], ["C to 4 Mo (×2); H to 1 Mo; O to 1 Mo", 0.53]], "structure_Å": "C1 0.00 0.00 0.47; C2 -1.04 -0.06 1.46; H3 -0.87 0.16 2.52; O4 -2.15 -0.90 1.25; Mo(s) -0.53 -0.65 -1.53; Mo(s) 1.25 1.36 -0.67; Mo(s) -1.32 1.72 0.05; Mo(s) 1.92 -1.13 0.03; Mo(s) -3.10 -0.21 -0.61; Mo(s) -2.13 -2.64 0.04"}, "run_times": ["a search for a fragment's poses with the learned potential PET-MAD (88 atoms): 331 s on 16 vCPUs (AMD EPYC).", "relaxations with a learned potential, and not DFT (88 atoms): 27 s on one shared H100.", "rev-vdW-DF2 relaxation of a slab, 6 runs (84 to 88 atoms): 71 to 286 s each on 16 vCPUs (AMD EPYC, Intel Xeon).", "rev-vdW-DF2 single point on a slab, with a search for lower electronic states, 4 runs (84 to 88 atoms): 55 to 930 s each on 16 vCPUs (AMD EPYC, Intel Xeon).", "r²SCAN+rVV10 single point on a slab, with a search for lower electronic states, 2 runs (84 to 88 atoms): 183 to 283 s each on 16 vCPUs (AMD EPYC).", "optB88-vdW single point on a slab, with a search for lower electronic states, 2 runs (84 to 88 atoms): 81 to 89 s each on 16 vCPUs (AMD EPYC, Intel Xeon).", "RPBE single point on a slab, with a search for lower electronic states, 2 runs (84 to 88 atoms): 79 to 168 s each on 16 vCPUs (Intel Xeon).", "rev-vdW-DF2 force constants of an adsorbate by finite differences in the DFT code (88 atoms): 1,368 s on 16 vCPUs (AMD EPYC)."]}